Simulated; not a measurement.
{"formula": "ScNi3Ga2", "space_group": "P6_3/mmc", "property": "relaxed structure and formation energy", "method": {"name": "r²SCAN", "program": "dft", "known_error": "On alloys and other crystals with few anions or none in our tests, it missed measured formation enthalpies by 0.05 eV per atom and volumes by 1.5% on average. Its competing phases and elements may have used any of our builds. Put on one zero, their energies agreed within 0.13 meV per atom in nine of ten, but about one magnetic run in fifty ended in another state."}, "notes": ["A learned potential took the relaxation's first steps, and DFT finished it. No distortion of lower symmetry was looked for, except any that an order of spins or orbitals brings, so the crystal may be unstable against one.", "The hull is built from a list of measured and predicted phases of these elements, in the same method. Most of those were relaxed by a learned potential and then loosely by DFT, which in a few left the potential's cell as it was.", "In our tests the cohesive energies of 22 transition metals missed by 0.4 eV per atom on average, and a compound carries its elements' errors in proportion.", "The states at the Fermi level are averaged over about 0.1 eV.", "A label such as Ni1 counts that element's sites, in the structure's order.", "The formation energy is relative to hcp Sc (ferromagnetic in r²SCAN, unlike the real metal; the moments lower that metal by about 40 meV per Sc atom), ferromagnetic fcc Ni and α-Ga."], "structure": {"cell": {"a": 4.047, "c": 11.338}, "sites": [["Sc", "2b", 0, 0, 0.25], ["Ni", "2a", 0, 0, 0], ["Ni", "4f", "1/3", "2/3", 0.1293], ["Ga", "4f", "1/3", "2/3", 0.586]], "relaxed_in": "r²SCAN", "before_relaxation": {"source": "a calculated one from the Open Quantum Materials Database", "space_group": "P6_3/mmc", "cell": {"a": 4.097, "c": 11.356}, "sites": [["Sc", "2b", 0, 0, 0.25], ["Ni", "2a", 0, 0, 0], ["Ni", "4f", "1/3", "2/3", 0.1306], ["Ga", "4f", "1/3", "2/3", 0.5879]]}}, "values": {"formation_energy_eV_per_atom": -0.555, "energy_above_hull_meV_per_atom": 0, "cohesive_energy_eV_per_atom": 4.5, "band_gap_eV": 0.0, "states_at_fermi_level_per_eV_per_atom": 0.45, "unenhanced_sommerfeld_coefficient_mJ_per_K2_per_mol_of_atoms": 1.06, "density_g_per_cm3": 7.45, "volume_Å3_per_atom": 13.4, "magnetic_order": "none", "dimensions_of_bonding": 3, "is_polar": false, "nearest_neighbours_Å": {"Ni–Ga": 2.39, "Sc–Ni": 2.71}, "neighbours": {"Sc": "8 Ni (6 at 2.71 and 2 at 2.83 Å) and 6 Ga at 2.99 Å", "Ni1": "6 Ga at 2.53 Å, 6 Ni at 2.76 Å and 2 Sc at 2.83 Å", "Ni2": "4 Ga (3 at 2.39 and 1 at 2.44 Å), 3 Sc at 2.71 Å and 4 Ni (1 at 2.74 and 3 at 2.76 Å)", "Ga": "7 Ni (3 at 2.39, 1 at 2.44 and 3 at 2.53 Å) and 3 Sc at 2.99 Å"}, "shortest_distances_of_other_pairs_Å": {"Ga–Ga": 3.04}, "lowest_mixture_of_other_formulas": [{"formula": "Sc6Ni16Ga7", "space_group": "Fm-3m", "share_of_atoms": 0.561, "formation_energy_eV_per_atom": -0.554, "structure_is_by_analogy": true}, {"formula": "Ni13Ga9", "space_group": "C2/m", "share_of_atoms": 0.237, "formation_energy_eV_per_atom": -0.376, "structure_is_from": "the Materials Project"}, {"formula": "ScNiGa2", "space_group": "Cmcm", "share_of_atoms": 0.202, "formation_energy_eV_per_atom": -0.686, "structure_is_from": "the Materials Project"}], "energy_above_that_mixture_meV_per_atom": -16}, "notes_on_the_results": {"notes": ["An estimate puts this formula's other structure higher. It rests on a stored DFT result in the DFT code's r²SCAN. The nearest is in space group P6/mmm, and is estimated to lie about 55 meV per atom higher.", "The relaxed crystal is itself among the listed phases, one from OQMD.", "No lower state came from starting with parallel spins."]}, "run_times": {"relaxation_and_ground_state": ["The learned potential PET-OMat, first guess at the structure, which DFT may not use (12 atoms): 9 s on 4 vCPUs (AMD EPYC).", "r²SCAN single point, 5 runs (12 atoms): from 5 s (243 k-points, light settings) to 17 s (243 k-points, spin-polarised, light settings) on 4 vCPUs, summing to 68 s.", "r²SCAN relaxation (12 atoms, 324 k-points, 6 steps): 19 s on 4 vCPUs (AMD EPYC 9R45).", "r²SCAN single point with band energies (12 atoms, 400 k-points, bands at 128 k-points): 26 s on 4 vCPUs (Intel Xeon 6975P-C).", "Together these used 8.1 vCPU-minutes."]}}